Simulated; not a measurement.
{"defect": "a dangling bond on N, backed by three Ga", "passivant": "H", "place": "1.3 Å into the GaN from interface 2, the N face, (000-1), of GaN under Al₂O₃", "stack": "Al₂O₃ on GaN(0001)", "series": ["one dangling bond's passivants (at H168, a dangling bond on N, backed by three Ga) in a stack of Al₂O₃ on GaN(0001), by the passivant", "H on the dangling bonds in a stack of Al₂O₃ on GaN(0001)", "H, at the dangling bond that H168 leaves in a stack of Al₂O₃ on Al₀.₂₅Ga₀.₇₅N(0001), and in stacks of the same bonding, by the channel's share of Al"], "model": "The clean cell has 285 atoms and is 11.5 × 11.5 Å in the plane. It repeats 13 Å of GaN and 11 Å of amorphous Al₂O₃, with no vacuum. The cell is a periodic stack of 13 Å of GaN(0001), at its own r²SCAN lattice in the plane, and 11 Å of amorphous Al₂O₃, of about 3.2 g/cm³. The channel's two faces have 14 Ga–O, 12 N–Al, 3 N–H and 1 Ga–H bonds. The film has just enough oxygen to close every shell. The learned potentials NEP89 and PET-MAD melted the film and cooled it over about 110 ps, with restraints that kept the faces' chosen bonds, the layers and a small dipole, and hindered its crystallising. It was chosen from several such quenches for a clean gap and a weak field in the channel, in r²SCAN. r²SCAN made and undid 24 defects in it, to let it settle, and relaxed its atoms and its period. A real interface has many local structures, and this is only one model. The disorder of so small a cell leaves a built-in field of about 0.9 V/nm in the film, in HSE06, which shifts its levels with depth. The Al₂O₃ has partly ordered, following the crystal, with its O in five planes, so it is no true glass, though its band edges are taken as the glass's.", "method": "Plane-wave PAW DFT in our DFT code, with waves that fade out about a cutoff of 510 eV and end at 561, the one k-point (¼, ¼, ¼) and 0.01 eV of Gaussian smearing. The meta-GGA r²SCAN and the screened hybrid HSE06 each relaxed all the atoms, at a fixed lattice. The learned potential PET-MAD, which knows no charge, relaxed 12 starts of the bare defect and 13 with the passivant, and proposed their forms. Rough neutral single points, and then the relaxed states' orbitals, suggested which charges could be stable with the Fermi level between about -1.5 and 4.0 eV on HSE06's scale below. No charge past ±4 was tried, nor past ±2 in a cell that differs from the clean one only by an O atom or an added H. r²SCAN relaxed the likeliest forms, and any that were built by rule, with the charge +3, +2, +1, 0 or −1 when bare and +2 or 0 with the passivant. In each charge that the passivated one held, it also relaxed any new form among the lowest two that another learned potential found from those forms and 32 or more distortions. HSE06 relaxed the lowest of them, and further starts. Each charge's lowest state was then solved again with a free spin and a search for lower electronic states. A charge counts only if it stays at the defect, and its periodic images are removed by this study's own solution of Komsa and Pasquarello's model for layered dielectrics. The single points are only of the charges that HSE06 holds. So small a cell can't show a shallow level. A layer's band edges are calculated apart, in the same functional on a k-mesh, and lined up by the potential at its inner atoms. They are the bulk material's, and lack a thin layer's confinement, though a monolayer's are those of the lone sheet. A crystal's have r²SCAN's shift from spin–orbit coupling, which nothing else has, and a glass's lie in the tails of its bands. No energy has vibrations or temperature.", "known_errors": "Against 10 measured activation energies of H₂'s reaction with dangling bonds and of the H's loss, with zero-point terms, HSE06 was 0.35 eV off on average (16% of their size). That missed our marks, but beat predicting no change between like cases. The others' mean misses were: HISS 0.36 eV (17%), r²SCAN 0.39 eV (18%). At the Si and Ge of a channel, its barriers counted from H₂ in the gas were on average 0.33 eV too low (21%), and its energies to free an H atom 0.48 eV too high (18%). Some of the measured barriers count from H₂ dissolved in the oxide, which could move that first error by 0.1 eV (6%) either way. Those are all in Si, SiGe, SiC or SiO₂, and no other material's, passivant's or step's energy was checked. r²SCAN's anharmonic X–H stretches were on average 2.6% from 12 measured ones, some of them on free surfaces. That failed our check, as it did no better between like cases than predicting no change. Against 10 measured levels of dangling bonds at Si and SiC under SiO₂, HSE06 was 0.58 eV off on average (28% of the gap). That failed our check, as it did no better between like cases than predicting no change. On Si its +1/0 levels were on average 0.31 eV too low (28%), and its 0/−1 levels 0.13 eV too high (12%). On SiC those of a C adatom over a second-layer C, which may not be the measured centre, were 2.01 eV too high (62%). On the hollow site, which was tried afterwards, its +1/0 level was 0.43 eV too low (13%), and its 0/−1 level 0.92 eV too high (28%). Against 46 measured levels of main-group defects in bulk crystals, placed in the middle of such stacks' channels, HSE06 gave a value for 43, and was 0.13 eV off on average (7% of the gap). That missed our marks, but beat predicting no change between like cases. Against 24 measured levels of transition metals placed likewise, HSE06 was 0.18 eV off on average (13% of the gap). That passed our check. Against 9 measured levels in insulators, which are less surely assigned, HSE06 gave a value for 7, and was 0.54 eV off on average (8% of the insulator's calculated gap), mostly too low. That missed our marks, but beat predicting no change between like cases. Against 36 measured valence offsets at insulators, HSE06 was 0.73 eV off on average (36% of their size), mostly too low. That missed our marks, but beat predicting no change between like cases. HSE06's isotropic hyperfine couplings were a median of 22% from 9 measured ones. That missed our marks, but beat predicting no change between like cases. This stack's HSE06 barrier for holes from GaN into amorphous Al₂O₃, at its (0001) face, is 0.65 eV (60%) under the median of 5 laboratories' measurements, which span 1.4 eV. This stack's HSE06 barrier for holes from GaN into amorphous Al₂O₃, at its (000-1) face, is 0.56 eV (28%) under one laboratory's measurement. This stack's HSE06 barrier for electrons from GaN into amorphous Al₂O₃, at its (0001) face, is 0.40 eV (18%) under one laboratory's measurement. A 4×4 k-mesh moved r²SCAN's formation energies of seven defects by up to 0.03 eV (about 1%) in a stack on Si that is 12 Å wide, and a Si vacancy's by 0.18 eV (about 5%) in one of 11 Å. The search for forms had one round unless the method says two, and it can miss a lower one, above all in a glass. After one round, a harder search put some charge over 0.1 eV lower in r²SCAN in 18 of 70 random defects, by 0.55 eV on average (19% of those formation energies) and up to 1.3. After two, a third round did so in 8 of 50 others, by 0.47 eV on average (23% of those formation energies) and up to 1.0. A state with fewer than two unpaired electrons had our DFT code's light search for lower electronic states, and its standard one lowered none of 180 such states. In 139 defects, VASP's r²SCAN levels on the same structures differed by 0.02 eV on average (0.8% of the first layer's HSE06 gap). In 73 cases drawn at random, a wider search from another seed found a passivated form over 0.1 eV lower in r²SCAN for 21, by up to 3.44 eV (74% of its binding energy). In 69 cases, VASP's r²SCAN binding energy on the same structures differed by 0.03 eV on average (0.5%).", "notes": ["The passivated site is the clean stack's own, which was built round this H.", "In each charge the search preferred forms in which the passivant stays as a cap on that atom. One with other bonds can be lower.", "The lone interstitial: In HSE06's charge +1 it brings the new bonds N14–Ga59 and N74–H286. In HSE06's charge −1 it brings the new bonds Ga46–H286, Ga48–H286 and Ga58–H286.", "With the passivant: Other charges were tried only in r²SCAN, which gave none that HSE06 took up. This cell can't show a shallow level."], "conventions": "Edges, levels and orbitals count from each functional's own valence edge of GaN, where that layer comes nearest to the bare defect, though a lone interstitial inside that layer counts from the edge at its own place. A built-in field makes that edge vary with depth, which moves any energy that changes the charge. A binding energy is what it takes to remove the passivant, and a reaction energy is negative where passivation gives energy off. An energy at an edge or at mid-gap has the Fermi level there in GaN, and each defect in its lowest held charge. Atoms keep their numbers in the clean stack, added ones follow those, and z runs across the layers. Each near atom is at its periodic image nearest the defect, so a bond may cross the cell's edge. An IAO charge is an atom's charge in our DFT code's intrinsic atomic orbitals.", "band_edges_eV": {"HSE06": {"GaN": {"valence": 0.0, "conduction": 3.21}, "amorphous Al₂O₃": {"valence": -1.45, "conduction": 3.98}}, "HISS": {"GaN": {"valence": 0.0, "conduction": 4.06}, "amorphous Al₂O₃": {"valence": -1.72, "conduction": 4.79}}, "TASK": {"GaN": {"valence": 0.0, "conduction": 3.11}, "amorphous Al₂O₃": {"valence": -1.28, "conduction": 4.83}}, "r²SCAN": {"GaN": {"valence": 0.0, "conduction": 2.36}, "amorphous Al₂O₃": {"valence": -1.18, "conduction": 3.19}}, "G₀W₀ from HSE06, in the bulk crystal, on HSE06's scale, with no like correction to the defect's levels": {"known_error": "G₀W₀'s edges aren't shown to be better than the hybrids'. It has no vertex terms or vibrations, its gap of Si is 1.41 eV, or 26% over the 1.12 measured at room temperature, and a start from r²SCAN made seven crystals' gaps 6 to 15% narrower.", "GaN": {"valence": -0.8, "conduction": 3.11}}}, "binding_energy_eV": {"against a free H atom": {"with both in charge 0": {"HSE06": 4.85, "HISS": 4.87, "r²SCAN": 4.79}, "at the valence edge": {"HSE06": 4.85, "HISS": 4.87, "r²SCAN": 4.79}, "at mid-gap": {"HSE06": 4.73, "HISS": 4.77, "r²SCAN": 4.57}, "at the conduction edge": {"HSE06": 3.12, "HISS": 2.74, "r²SCAN": 3.39}}, "against interstitial H, as found at one place 5.1 Å into the GaN": {"at the valence edge, where HSE06 gives that the charge +1": {"HSE06": 1.79, "r²SCAN": 2.27}, "at mid-gap, where HSE06 gives that the charge +1": {"HSE06": 3.27, "r²SCAN": 3.23}, "at the conduction edge, where HSE06 gives that the charge −1": {"HSE06": 2.59, "r²SCAN": 3.01}}}, "reaction_energy_at_mid-gap_eV": {"exchanging atoms with H₂ molecules": {"HSE06": -2.46, "HISS": -2.51, "r²SCAN": -2.24}}, "effect on the gap of GaN": {"bare, it has a deep level in the gap; with the passivant, it is neutral across the gap": ["HSE06", "HISS", "r²SCAN"]}, "lowest_held_charges_as_the_Fermi_level_rises_through_that_gap": {"bare": {"HSE06": ["0", "−1"], "HISS": ["0", "−1"], "TASK": ["0", "−1"], "r²SCAN": ["0", "−1"]}, "passivated": {"HSE06": ["0"], "HISS": ["0"], "r²SCAN": ["0"]}}, "charge_transition_levels_eV": {"bare": {"0/−1": {"HSE06": 1.49, "HISS": 1.93, "TASK": 0.95, "r²SCAN": 0.96}}, "passivated": "No deep level was found."}, "agreement_of_the_functionals": {"spread_of_the_binding_energy_at_mid-gap": "0.20 eV, or 4% of HSE06's binding energy", "all_give_the_reaction_with_the_elements_one_sign": true, "all_give_one_effect_on_the_gap": true}, "bare_at_mid-gap_in_HSE06": [{"charge": "−1", "net_spin_moment_mu_B": 0, "atoms": [{"atom": "N6", "bonds_angstrom": {"Ga24": 1.854, "Ga20": 1.859, "Ga27": 1.86}, "bond_angles_degrees": [113.5, 113.5, 115.2], "iao_charge": -0.91, "iao_charge_in_the_clean_stack": -0.82}], "largest_move_of_a_host_atom_angstrom": {"within 5 Å": 0.12, "beyond": 0.04}, "localised_orbitals": [{"eV": 0.96, "spin": "both", "filling": 1.0, "share_on_the_near_atoms": 0.91, "largest_shares": {"N6": 0.63}}], "included_correction_for_periodic_images_eV": 0.11}], "passivated_in_HSE06": [{"charge": "0", "net_spin_moment_mu_B": 0, "atoms": [{"atom": "N6", "bonds_angstrom": {"H168": 1.02, "Ga24": 1.948, "Ga20": 1.953, "Ga27": 1.956}, "bond_angles_degrees": [105.6, 106.3, 107.0, 111.7, 112.1, 113.6], "iao_charge": -0.82, "iao_charge_in_the_clean_stack": -0.82}, {"atom": "H168", "bonds_angstrom": {"N6": 1.02}, "iao_charge": 0.31, "iao_charge_in_the_clean_stack": 0.31}], "distances_across_the_defect_angstrom": {"N6–H168": 1.02}, "largest_move_of_a_host_atom_angstrom": {"within 5 Å": 0.0, "beyond": 0.01}, "included_correction_for_periodic_images_eV": 0.0, "near_atoms_angstrom": {"H168": [0.02, -0.02, -0.51], "N6": [-0.02, 0.02, 0.51], "Ga20": [-1.4, 1.33, 0.95], "Ga24": [1.74, 0.57, 1.12], "Ga27": [-0.45, -1.8, 1.1], "O216": [1.46, -1.5, -1.77], "O249": [-1.81, -0.63, -2.08], "O219": [0.51, 2.32, -2.05], "N15": [3.04, -0.74, 0.55], "N10": [2.18, 2.3, 0.39], "N9": [-2.21, -2.26, 0.46], "N12": [0.85, -3.07, 0.43], "N2": [-3.13, 0.73, 0.25], "Al259": [2.98, -0.78, -1.26], "Al222": [-2.13, -2.25, -1.4], "N35": [-1.37, 1.29, 2.94], "N42": [-0.47, -1.77, 3.04], "N39": [1.73, 0.54, 3.05], "Ga51": [-0.05, 0.03, 3.64]}}], "hydrogen's_vibrations_in_r²SCAN": {"charge": "0", "stretches_with_only_that_bond's_atoms_moving_per_cm": [{"bond": "N6–H168", "length_angstrom": 1.022, "with_H": {"harmonic": 3415, "anharmonic_fundamental": 3266}, "with_D": {"harmonic": 2496, "anharmonic_fundamental": 2415}}], "harmonic_modes_of_its_H_with_all_other_atoms_held_per_cm": [960, 978, 3309], "their_zero_point_energy_eV": {"H": 0.325, "D": 0.23}}, "charges_tried_and_not_held_with_the_passivant": {"r²SCAN": {"+2": "a hole lay in the stack's own filled states, wholly or in part"}}, "run_times": ["r²SCAN relaxation in our DFT code, 40 runs (284 to 286 atoms): 75 to 1,877 s each on 16 vCPUs (AMD EPYC, AMD EPYC 9755, AMD EPYC 9R45, Intel Xeon, Intel Xeon 6975P-C).", "search of the defect's forms with the learned potential PET-MAD, 4 runs (284 to 286 atoms): 158 to 578 s each on 16 vCPUs (AMD EPYC, Intel Xeon).", "r²SCAN single point with a search for lower states in our DFT code, 9 runs (284 to 286 atoms): 141 to 985 s each on 16 vCPUs (AMD EPYC, AMD EPYC 9755, Intel Xeon).", "r²SCAN rough single points on the proposed forms in our DFT code, 10 runs (284 to 286 atoms): 54 to 329 s each on 16 vCPUs (AMD EPYC, AMD EPYC 9755, Intel Xeon, Intel Xeon 6975P-C).", "HSE06 relaxation in our DFT code, 6 runs (284 to 286 atoms): 310 to 690 s each on 16 vCPUs (AMD EPYC, Intel Xeon).", "HSE06 single point with a search for lower states in our DFT code, 5 runs (285 to 286 atoms): 611 to 1,440 s each on 32 vCPUs (AMD EPYC, Intel Xeon).", "HSE06 relaxation in our DFT code, 2 runs (284 to 286 atoms): 382 to 686 s each on 32 vCPUs (AMD EPYC, Intel Xeon).", "HSE06 relaxation in our DFT code (284 atoms): 33 s on one H100.", "HSE06 single point with a search for lower states in our DFT code, 3 runs (284 atoms): 41 to 53 s each on one H100.", "HISS single point with a search for lower states in our DFT code, 3 runs (284 to 285 atoms): 54 to 102 s each on one H100.", "HISS single point with a search for lower states in our DFT code (285 atoms): 607 s on 32 vCPUs (AMD EPYC).", "TASK single point with a search for lower states in our DFT code, 2 runs (284 atoms): 13 to 19 s each on one H100.", "TASK single point with a search for lower states in our DFT code (285 atoms): 132 s on 16 vCPUs (AMD EPYC).", "relaxations with a learned potential, and not DFT, 7 runs (285 to 286 atoms): 8 to 17 s each on one shared H100.", "r²SCAN displacements of hydrogen in our DFT code (285 atoms): 968 s on 16 vCPUs (Intel Xeon)."]}